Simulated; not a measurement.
{"formula": "BaAl2O4", "space_group": "P6_322", "property": "Raman spectrum", "method": {"name": "harmonic modes at Γ, from force constants, Born charges and Raman tensors by perturbation theory in r²SCAN, with Placzek's formula for a powder's areas at 532 nm and 300 K, off resonance", "program": "The DFT code, with our own scripts for the modes, their symmetries and their areas", "known_error": "In our tests on 40 insulators, half of 110 measured Raman lines were met within 1.4%, and nine in ten within 7%; the line of largest area was the one that is measured strongest in 8 of 10 crystals (whose spectra we took from memory), and no efficiency was set against a measured one."}, "notes": ["Strongest means of largest area. Widths aren't calculated, and a narrow line may stand taller.", "Stability away from Γ wasn't calculated.", "The remaining notes are on the crystal's structure and ground state.", "The gap in r²SCAN is typically 20 to 30% too narrow, by our tests."], "caution": "Some of these results are doubtful; see the notes after them.", "structure": {"cell": {"a": 5.203, "c": 8.894}, "sites": [["Ba", "2b", 0, 0, 0.25], ["Al", "4f", "1/3", "2/3", 0.0541], ["O", "2c", "1/3", "2/3", 0.25], ["O", "6g", 0.6463, 0, 0]], "relaxed_in": "r²SCAN", "starting_structure": "a calculated one from the Materials Project"}, "values": {"lines_allowed_by_symmetry": 15, "strongest_line_cm-1": 63, "strongest_line_percent_of_area": 24, "strongest_line_efficiency_1e-9_per_cm_per_sr": 28, "total_efficiency_1e-9_per_cm_per_sr": 110, "lines": [{"frequency_cm-1": 63, "symmetry": "E1", "area_percent_of_strongest": 100, "kinetic_energy_and_motion": "O 91%"}, {"frequency_cm-1": 77, "symmetry": "E2", "area_percent_of_strongest": 27, "kinetic_energy_and_motion": "O 74%, Al 25%"}, {"frequency_cm-1": 80, "symmetry": "E2", "area_percent_of_strongest": 98, "kinetic_energy_and_motion": "Ba 98%"}, {"frequency_cm-1": 130, "symmetry": "E1", "area_percent_of_strongest": 8, "kinetic_energy_and_motion": "O 42%, Ba 39%, Al 19%"}, {"frequency_cm-1": 221, "symmetry": "E2", "area_percent_of_strongest": 60, "kinetic_energy_and_motion": "O 80%, Al 20%"}, {"frequency_cm-1": 413, "symmetry": "A1", "area_percent_of_strongest": 91, "kinetic_energy_and_motion": "O 89%"}, {"frequency_cm-1": 577, "symmetry": "A1", "area_percent_of_strongest": 8, "kinetic_energy_and_motion": "Al 89%; stretches Al–O"}, {"frequency_cm-1": 842, "symmetry": "E2", "area_percent_of_strongest": 6, "kinetic_energy_and_motion": "O 72%, Al 28%; stretches Al–O"}, {"frequency_cm-1": 842, "symmetry": "E1", "area_percent_of_strongest": 1, "kinetic_energy_and_motion": "O 72%, Al 28%; stretches Al–O"}], "other_lines_cm-1": [278, 354, 416, 430, 639, 643], "optical_modes_by_where_symmetry_allows_them": {"Raman": "2A1 + 7E2", "infrared": "4A2", "Raman and infrared": "6E1", "neither Raman nor infrared": "4B1 + 3B2"}, "mean_electronic_permittivity": 2.86}, "ground_state": {"method": "r²SCAN", "program": "dft", "energy_above_hull_meV_per_atom": 0, "magnetic_order": "none"}, "notes_on_the_results": {"notes": ["Of the 15 lines, 9 are described in full. What is described has about 98% of the area, and takes in the 8 strongest.", "The line at 80 cm⁻¹ is 98% as strong as the strongest, so a small error could make them change places.", "Polar modes are given at their transverse frequencies, with only the Raman area that is scattered near those. Their longitudinal and oblique waves scatter at other frequencies, up to 980 cm⁻¹, and are left out of the lines, the total and the shares."]}, "run_times": {"this_property": ["r²SCAN DFPT Γ-point phonons, permittivity and Born charges with their ground state (14 atoms, 75 k-points): 64 s on 16 vCPUs (AMD EPYC).", "r²SCAN DFPT Raman tensors and χ⁽²⁾ with their ground state (14 atoms, 18 k-points, 144-point k-mesh for the field's response in a reduced basis): 7.4 min on 16 vCPUs (AMD EPYC).", "Together these used 2.3 vCPU-hours."]}}